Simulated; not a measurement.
{"formula": "LiAgCeCl6", "space_group": "P-31c", "property": "effective masses", "method": {"name": "r²SCAN+rVV10 without spin–orbit coupling or phonons, as the bare bands' conductivity masses, averaged over each edge's carriers at 300 K", "program": "The DFT code and BoltzTraP2 26.3.1"}, "notes": ["A carrier's mass is the harmonic mean over directions.", "The distance to the next band is the least at one k-point, among the states within 0.1 eV of the edge.", "Values are capped at 50 mₑ. A heavier mass is only rough, and the interpolation's noise can make it far too light.", "The remaining notes are on the crystal's structure and ground state.", "r²SCAN+rVV10 puts Cu's and Ag's filled d levels too high, so such a compound's gap is typically 1 to 2 eV too narrow, and can close."], "caution": "Some of these results are doubtful; see the notes after them.", "values": {"electron_mass_mₑ": "over 50", "electron_masses_by_direction_mₑ": {"in the ab plane": "over 50", "along c": "over 50"}, "electron_density_of_states_mass_mₑ": 48, "effective_density_of_conduction_states_at_300_K_per_cm3": 8.4e+21, "conduction_bottom_at": "Γ", "distance_to_the_next_conduction_band_eV": 0.0, "hole_mass_mₑ": 3.7, "hole_masses_by_direction_mₑ": {"in the ab plane": 3.9, "along c": 3.4}, "hole_density_of_states_mass_mₑ": 6.7, "effective_density_of_valence_states_at_300_K_per_cm3": 4.3e+20, "valence_top_at": "M", "distance_to_the_next_valence_band_eV": 0.0}, "structure": {"cell": {"a": 6.528, "c": 11.896}, "sites": [["Li", "2c", "1/3", "2/3", 0.25], ["Ag", "2b", 0, 0, 0], ["Ce", "2d", "2/3", "1/3", 0.25], ["Cl", "12i", 0.0095, 0.3491, 0.1268]], "relaxed_in": "r²SCAN+rVV10", "starting_structure": "a calculated one from the Alexandria database"}, "ground_state": {"method": "r²SCAN+rVV10", "program": "dft", "energy_above_hull_meV_per_atom": 9, "magnetic_order": "none"}, "notes_on_the_results": {"notes": ["The conduction band comes within 0.02 eV of its bottom at M too.", "Electrons, whose edge lies at Γ: 7000 mₑ in the ab plane and 7400 along c, with a harmonic mean of 7100. Their band comes within 0.02 eV of that edge at M, where the gap counts as direct. Their density-of-states mass, with all bands and valleys, is 48.2 mₑ. Two bands meet at the edge, to within 5 meV.", "The gap of these bands, 0.93 eV, is well under HSE06's with spin–orbit coupling, 2.04, so their edges may be other states than the real ones, or have other shapes.", "The conduction band may be cerium's 4f, which r²SCAN misplaces."], "on_the_method": {"known_error": "We have no test on bands as narrow as its electrons' and holes', whose masses depend strongly on the functional, and whose real carriers often hop as small polarons."}}, "run_times": {"this_property": ["r²SCAN+rVV10 single point with band energies, 5 runs (18 atoms, 75 k-points): from 17 s (bands at 45 k-points) to 54 s (bands at 320 k-points) on 16 vCPUs (Intel Xeon), summing to 2.6 min.", "r²SCAN+rVV10 single point with band energies (18 atoms, 75 k-points, bands at 1 k-point): 23 s on 4 vCPUs (Intel Xeon).", "BoltzTraP2, band interpolation and Boltzmann transport (18 atoms, 18 bands, 181 irreducible k-points): 6 s on 4 vCPUs (AMD EPYC).", "Together these used 43 vCPU-minutes."]}}